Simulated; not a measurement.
{"step": "CHNH2* → NH2* + CH*", "face": "TaSi₂(10-12)", "about": "Part of a network of reactions for the thermal atomic layer deposition of TaSi2 on itself. The slab was cut from the crystal at rev-vdW-DF2's lattice (a = 4.800, c = 6.586 Å), and is 7.6 Å thick, with its lowest 52% of atoms held and Si outermost. In rev-vdW-DF2 it had the lowest surface energy of 24 endings of 6 low-index faces that aren't polar, each in its smallest cell, at chemical potentials midway between those of the film's equilibria with its two neighbouring solids. In rev-vdW-DF2's tests of this slab with Cl, CO and an adatom, a finer k-mesh than the energies' moved an energy of adsorption by up to 0.009 eV (0.6%), a wider cell (where the site was the same) by 0.01 eV (0.7%), and more held layers by 0.06 eV (3.8%), where the percentages are of those energies' mean size.", "method": "Plane-wave PAW DFT in our DFT code. rev-vdW-DF2 made the structures and vibrations, from starts that learned potentials proposed, and r²SCAN+rVV10, optB88-vdW and RPBE are single points on those structures. optB88-vdW is close kin to rev-vdW-DF2, so their agreement shows little, and RPBE has no dispersion, so it binds large fragments too weakly. A star marks what is adsorbed. Each fragment is alone in its cell on a clean face, where a film that grows is crowded and rough. Energies are electronic, with no zero-point energy unless they say so. The slab is Ta27Si60, with its lowest 45 atoms held, in a cell of 1.53 nm² by 22.5 Å, with a dipole correction. Its k-mesh is 2×2 shifted for structures and 3×3 shifted for energies, which are extrapolated from a Gaussian smearing of 0.2 eV. Each energy had a search for lower electronic states. rev-vdW-DF2's also tested for a magnet, and the other methods have spin only where it found one. Wavenumbers are with the slab held still, so by the reduced mass the stretch of a bond to one of its atoms is too low, by up to about half where that atom is much the lighter. Reactants and products are each at their lowest found, and apart, from runs that aren't among those timed here. Atoms count as bonded within 1.22 times the sum of their covalent radii plus 0.1 Å, and hollows of different stacking aren't told apart.", "search": "The learned potential PET-MAD began 18 scans and 40 guesses with the bonds half made, and refined the lowest, which it also tried at 24 other places. Another learned potential climbed from 32 copies of the lowest tops. DFT tried 4 of the lowest paths, and a lower one may exist. Moves between sites and conformers are taken to be faster than the step. One calculator jumped between all these structures, which is the likely cause of any warning on its trajectory's energy.", "known_errors": ["Against 15 barriers of small molecules on Ru, Rh, Ir and NiAl, derived from measurements (three are those of functionals that match molecular beams, one of them RPBE), the mean absolute error was 0.41 eV (46% of the mean size) in rev-vdW-DF2, 0.50 (55%) in r²SCAN+rVV10, 0.35 (39%) in optB88-vdW and 0.16 (18%) in RPBE. On average rev-vdW-DF2 put the 7 from the gas 0.56 eV (77%) too low, the 5 splittings on the surface 0.29 eV (31%) too low and the 3 recombinations 0.28 eV (22%) too high. In rev-vdW-DF2, 29 differences between them of over 0.2 eV (0.87 on average) were 58% off, and 86% had the right sign. So rev-vdW-DF2 missed our pass mark (0.2 eV and 25%, with differences under 50% off and 85% right in sign). RPBE met it. Trends between faces are barely tested. No measured case had a halogen, a precursor or a large ligand, or was on Mo or a silicide.", "A random 162 steps were searched again on PET-MAD alone, about three times as hard and from another seed. In rev-vdW-DF2 its top was over 0.1 eV lower (about 14% of a typical barrier) in 24, and that much higher in 11. Only 10 of the lower ones were converged saddles that lead to the products, and those were at most 0.5 eV lower.", "As a test of the program alone, VASP made r²SCAN+rVV10 single points on the same structures for 1099 steps of smaller fragments without spin. Its barriers differed from our DFT code's by a mean 0.004 eV (0.6% of their mean size), and by at most 0.03."], "outcome": "The top is a saddle that was converged on DFT's forces, with a negative curvature along its mode. DFT relaxations from its two sides gave the structures before and after it. Those could stop at 0.05 eV/Å, so either may be a shelf and no true minimum.", "top_above_the_reactants_eV": {"rev-vdW-DF2": 0.93, "r²SCAN+rVV10": 0.93, "optB88-vdW": 0.95, "RPBE": 0.87, "range": "0.08 eV, 9% of their mean size (0.02 eV without RPBE)"}, "reaction_energy_eV": {"rev-vdW-DF2": -1.3, "r²SCAN+rVV10": -1.49, "optB88-vdW": -1.3, "RPBE": -1.33, "range": "0.19 eV, 14% of their mean size (0.19 eV without RPBE)", "signs": "agree"}, "rates": {"about": "By transition-state theory, at kT/h over the highest in free energy of the top and the two sides, with no tunnelling, diffusion or count of equivalent paths. Where two fragments meet, a constant is per site, and is to be multiplied by both coverages. The adsorbate's atoms vibrate harmonically on a rigid slab, with imaginary modes and those under 50 cm⁻¹ raised to that, which understates the entropy of what is loosely bound.", "°C": [200, 300, 400], "forward": {"rev-vdW-DF2_zero_point_change_to_the_top_eV": -0.07, "rev-vdW-DF2_prefactor_over_the_top_at_300_°C_per_s": "8.9e+12", "log10_rate_constant_per_s": {"rev-vdW-DF2": [3.7, 5.4, 6.6], "r²SCAN+rVV10": [3.8, 5.4, 6.6], "optB88-vdW": [3.6, 5.3, 6.5], "RPBE": [4.4, 5.9, 7.0], "range": [0.8, 0.6, 0.5], "range_without_RPBE": [0.2, 0.1, 0.1]}}, "backward": {"rev-vdW-DF2_zero_point_change_to_the_top_eV": -0.02, "rev-vdW-DF2_prefactor_over_the_top_at_300_°C_per_s": "9.5e+12", "log10_rate_constant_per_s": {"rev-vdW-DF2": [-10.6, -6.4, -3.5], "r²SCAN+rVV10": [-12.6, -8.1, -4.9], "optB88-vdW": [-10.7, -6.6, -3.6], "RPBE": [-10.3, -6.2, -3.3], "range": [2.3, 1.9, 1.6], "range_without_RPBE": [2.0, 1.7, 1.4]}}}, "in_rev-vdW-DF2": {"apart": {"CHNH2*": "C to 1 Si and 2 Ta; N to 1 Ta", "CH*": "C to 2 Si and 1 Ta", "NH2*": "N to 1 Si and 1 Ta"}, "along_the_path": {"before": {"eV_against_the_top_on_the_structures_mesh": -0.34, "parting_C1–N3_Å": 1.53, "bonded": "C to 1 Si and 1 Ta; N to 1 Si"}, "top": {"eV_against_the_top_on_the_structures_mesh": 0.0, "parting_C1–N3_Å": 1.98, "bonded": "C to 1 Si and 1 Ta; N to 1 Si"}, "after": {"eV_against_the_top_on_the_structures_mesh": -1.61, "parting_C1–N3_Å": 3.63, "bonded": "C to 2 Si and 1 Ta; N to 1 Si"}}, "at_the_top": {"bonds_to_the_slab_Å": {"C1–Si(s)": [1.87], "C1–Ta(s)": [2.25], "N3–Si(s)": [1.86]}, "own_bonds_Å": {"C1–H2": 1.1, "N3–H4": 1.03, "N3–H5": 1.03}, "bader_charge_e": -1.48, "bader_charges_e": {"C1": -1.02, "H2": 0.04, "N3": -1.25, "H4": 0.37, "H5": 0.37}, "work_function_eV": {"clean": 4.94, "with_it": 4.49}, "d_band_centre_of_the_bonded_atoms_when_clean_eV": 0.57, "largest_move_of_a_slab_atom_Å": 0.44, "wavenumbers_cm-1": "464i 180 246 394 485 566 630 759 837 855 1040 1508 3021 3299 3392", "structure_Å": "C1 0.00 0.00 0.31; H2 -0.41 0.04 1.33; N3 1.85 -0.12 1.01; H4 1.86 0.61 1.73; H5 1.90 -1.03 1.47; Ta(s) -0.70 -1.15 -1.49; Si(s) 0.18 1.59 -0.67; Si(s) 3.05 0.15 -0.39"}}, "doubts": ["Some of these results are doubtful; see the notes after them."], "notes_on_the_results": {"doubts": ["CHNH2* moves an atom of the slab by 1.07 Å, so it doesn't simply lie on the face as that was cut."]}, "run_times": ["a search for a fragment's poses with the learned potential PET-MAD (92 atoms): 151 s on 16 vCPUs (AMD EPYC).", "a search for a step's saddles with the learned potential PET-MAD (92 atoms): 672 s on 16 vCPUs (AMD EPYC).", "rev-vdW-DF2 search for a saddle and its ends in our DFT code, with the learned potential PET-MAD choosing the steps, 2 runs (92 atoms): 406 to 1,933 s each on 16 vCPUs (AMD EPYC, Intel Xeon).", "rev-vdW-DF2 relaxation of a slab in our DFT code (87 atoms): 36 s on 16 vCPUs (AMD EPYC).", "rev-vdW-DF2 single point on a slab in our DFT code, with a search for lower electronic states, 3 runs (87 to 92 atoms): 24 to 344 s each on 16 vCPUs (AMD EPYC).", "r²SCAN+rVV10 single point on a slab in our DFT code, with a search for lower electronic states, 2 runs (87 to 92 atoms): 109 to 179 s each on 16 vCPUs (AMD EPYC).", "optB88-vdW single point on a slab in our DFT code, with a search for lower electronic states, 2 runs (87 to 92 atoms): 45 to 61 s each on 16 vCPUs (AMD EPYC).", "RPBE single point on a slab in our DFT code, with a search for lower electronic states, 2 runs (87 to 92 atoms): 39 to 44 s each on 16 vCPUs (AMD EPYC).", "searches for saddles and their ends with a learned potential, and not DFT (92 atoms): 17 s on one shared H100.", "rev-vdW-DF2 force constants of an adsorbate by finite differences in our DFT code (92 atoms): 1,677 s on 16 vCPUs (Intel Xeon)."]}